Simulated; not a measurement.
{"formula": "LiTaO3", "space_group": "R3c", "property": "a dopant's or impurity's charge states, levels and formation energy", "of": {"defect": "interstitial Mo"}, "series": ["Guests between the atoms in LiTaO3 (R3c)", "Mo between the atoms in different crystals"], "results": {"r²SCAN": {"method": {"name": "r²SCAN supercell at one k-point, searched from several starting structures in PBEsol, with more supplied afterwards, corrected for its size, and set against HSE06's band edges, with the energies of the states that are stable or nearly so from a larger supercell of 190 atoms", "program": "VASP 6.6.1 for the supercells and the alignment of the band edges, and our DFT code for the host's permittivities, gap in HSE06 and competing phases, with our own scripts for the search, the relaxations and the size correction", "known_error": "As it's run here, against 10 measured levels of interstitials (all in Si or Ge), this method was 0.08 eV off on average, or 7% of the gap (18% at worst), where guessing mid-gap is 27% off. Any that it didn't find in the gap (2) count as at its edge. That passed our mark. As it's run here, against 33 measured levels of 4d and 5d metals on a site (21 in Si or Ge), this method was 0.18 eV off on average, or 14% of the gap (35% at worst), and mostly too high, where guessing mid-gap is 26% off. Any that it didn't find in the gap (5) count as at its edge. That passed our mark. The tests of the method as it's run here weren't blind: the calculation, and our rules for which values count, were refined after results on those cases had been seen, though nothing was fitted to them. Formation energies were checked only for 8 interstitial 3d metals in Si, and were 0.43 eV (16%) from measured ones on average, and mostly too low.", "formation_energies": "They are VASP's, all lowered by 0.10 eV, which is our DFT code's difference from it on single points at a charge of +6, each with its own elements. That is because VASP's PAW files here are lighter."}, "values": {"host_band_gap_in_HSE06_eV": 5.44, "stable_charges": [6, 4, 3, 2, 0], "further_charges_may_be_stable": true, "transition_levels": [{"charges": "+6/+4", "above_valence_band_eV": 2.94, "below_conduction_band_eV": 2.49}, {"charges": "+4/+3", "above_valence_band_eV": 3.1, "below_conduction_band_eV": 2.34}, {"charges": "+3/+2", "above_valence_band_eV": 4.11, "below_conduction_band_eV": 1.33}, {"charges": "+2/0", "above_valence_band_eV": 4.3, "below_conduction_band_eV": 1.13}], "formation_energy_with_fermi_level_at_valence_band_top_eV": {"+6": -17.78, "+5": -14.62, "+4": -11.89, "+3": -8.78, "+2": -4.67, "+1": -0.3, "0": 3.93}, "formation_energy_with_fermi_level_in_mid_gap_eV": -1.46, "growth_for_these_energies": {"favours_the_defect": "most", "chemical_potentials_from_elements_at_0_K_eV": {"Mo": 0.0}, "in_equilibrium_with": ["elemental Mo"]}, "unpaired_electrons": {"+6": 0, "+4": 2, "+3": 3, "+2": 2, "0": 0}, "capture_of_a_carrier": {"charge_before": 4, "captures": "hole", "zero_phonon_line_eV": 2.73, "relaxation_energy_eV": 1.02, "mean_phonon_energy_meV": 71, "huang_rhys_factor": 14.4, "classical_barrier_to_nonradiative_capture_eV": 0.72, "emission_peak_if_radiative_eV": 1.72, "emission_width_at_300_K_eV": 0.67}}, "bader_charges": {"method": "Bader's partition of r²SCAN's density in our DFT code, on VASP's structures and spins, in units of e. They are usually much smaller than formal charges.", "by_the_cell's_charge": {"+6": {"guest": 2.92, "nearest_neighbours": [{"element": "O", "count": 5, "mean_charge": -1.17, "in_the_perfect_crystal": -1.32}]}, "+4": {"guest": 2.31, "nearest_neighbours": [{"element": "O", "count": 6, "mean_charge": -1.29, "in_the_perfect_crystal": -1.32}]}, "+3": {"guest": 1.95, "nearest_neighbours": [{"element": "O", "count": 6, "mean_charge": -1.31, "in_the_perfect_crystal": -1.32}]}, "+2": {"guest": 1.71, "nearest_neighbours": [{"element": "O", "count": 6, "mean_charge": -1.32, "in_the_perfect_crystal": -1.32}]}, "0": {"guest": 1.22, "nearest_neighbours": [{"element": "Ta", "count": 1, "mean_charge": 2.82, "in_the_perfect_crystal": 3.05}, {"element": "O", "count": 6, "mean_charge": -1.31, "in_the_perfect_crystal": -1.32}]}}}, "second_code": {"method": "Our DFT code repeated the stable states in r²SCAN as single points on VASP's structures and spins, with its own PAW files and its own energies of the elements. It then searched each for a lower electronic state, with the spin free and the atoms held. The structures, the band edges, any change in a larger supercell and any hydrogen-like estimate are taken from the first calculation, so those aren't checked.", "levels_above_valence_band": {"(+6/+4)": {"VASP_eV": 2.94, "dft_eV": 2.92, "difference_as_percent_of_the_gap": -0.4}, "(+4/+3)": {"VASP_eV": 3.1, "dft_eV": 3.11, "difference_as_percent_of_the_gap": 0.2}, "(+3/+2)": {"VASP_eV": 4.11, "dft_eV": 4.14, "difference_as_percent_of_the_gap": 0.5}, "(+2/0)": {"VASP_eV": 4.3, "dft_eV": 4.33, "difference_as_percent_of_the_gap": 0.6}}, "formation_energy_from_the_elements_in_mid_gap": {"VASP_eV": -1.36, "dft_eV": -1.47, "difference_as_percent": -7.3}, "search_by_charge": {"+6": "It found no state more than 0.05 eV lower.", "+4": "It found no state more than 0.05 eV lower.", "+3": "It found no state more than 0.05 eV lower.", "+2": "It found no state more than 0.05 eV lower.", "0": "It found no state more than 0.05 eV lower."}}}, "HSE06": {"method": {"name": "HSE06 supercell at one k-point, with the atoms relaxed from where r²SCAN left them after a search in PBEsol, and from the structures that were supplied afterwards, and corrected for its size, with r²SCAN's changes of energy in a larger supercell of 190 atoms", "program": "Our DFT code, after the semilocal runs in VASP 6.6.1, with our own scripts for the search, the relaxations and the size correction", "known_error": "As it's run here, against 9 measured levels of interstitials (all in Si or Ge), this method was 0.13 eV off on average, or 12% of the gap (28% at worst), where guessing mid-gap is 26% off. Any that it didn't find in the gap (2) count as at its edge. That missed our pass mark, since it lacked over a fifth of the levels. It gave no value for 1 more. As it's run here, against 33 measured levels of 4d and 5d metals on a site (21 in Si or Ge), this method was 0.12 eV off on average, or 10% of the gap (32% at worst), and mostly too high, where guessing mid-gap is 26% off. Any that it didn't find in the gap (6) count as at its edge. That passed our mark. The tests of the method as it's run here weren't blind: the calculation, and our rules for which values count, were refined after results on those cases had been seen, though nothing was fitted to them."}, "values": {"host_band_gap_eV": 5.43, "stable_charges": [6, 4, 3, 2, 0], "further_charges_may_be_stable": true, "transition_levels": [{"charges": "+6/+4", "above_valence_band_eV": 2.81, "below_conduction_band_eV": 2.62}, {"charges": "+4/+3", "above_valence_band_eV": 3.05, "below_conduction_band_eV": 2.38}, {"charges": "+3/+2", "above_valence_band_eV": 4.21, "below_conduction_band_eV": 1.22}, {"charges": "+2/0", "above_valence_band_eV": 4.44, "below_conduction_band_eV": 0.99}]}}, "DD-RSH-CAM": {"method": {"name": "DD-RSH-CAM supercell at one k-point, with the atoms relaxed from where r²SCAN left them after a search in PBEsol, and from the structures that were supplied afterwards, and corrected for its size, with r²SCAN's changes of energy in a larger supercell of 190 atoms", "program": "Our DFT code, after the semilocal runs in VASP 6.6.1, with our own scripts for the search, the relaxations and the size correction", "known_error": "As it's run here, against 9 measured levels of interstitials (all in Si or Ge), this method was 0.23 eV off on average, or 20% of the gap (54% at worst), and mostly too high, where guessing mid-gap is 26% off. Any that it didn't find in the gap (2) count as at its edge. That missed our pass mark, since it lacked over a fifth of the levels. It gave no value for 1 more. As it's run here, against 31 measured levels of 4d and 5d metals on a site (21 in Si or Ge), this method was 0.17 eV off on average, or 13% of the gap (32% at worst), and mostly too high, where guessing mid-gap is 25% off. Any that it didn't find in the gap (6) count as at its edge. That passed our mark. It gave no value for 2 more. The tests of the method as it's run here weren't blind: the calculation, and our rules for which values count, were refined after results on those cases had been seen, though nothing was fitted to them."}, "values": {"host_band_gap_eV": 6.54, "stable_charges": [6, 4, 3, 2, 0], "further_charges_may_be_stable": true, "transition_levels": [{"charges": "+6/+4", "above_valence_band_eV": 3.37, "below_conduction_band_eV": 3.17}, {"charges": "+4/+3", "above_valence_band_eV": 3.61, "below_conduction_band_eV": 2.93}, {"charges": "+3/+2", "above_valence_band_eV": 5.16, "below_conduction_band_eV": 1.38}, {"charges": "+2/0", "above_valence_band_eV": 5.39, "below_conduction_band_eV": 1.15}]}}}, "agreement": "The functionals r²SCAN, HSE06 and DD-RSH-CAM agree that this defect can turn positive (a donor level), and that it is stable at a charge of +6, +4, +3, +2 and 0. A level counts here however deep it is, and needn't dope the crystal. Further charges may be stable in each. Of the levels that can be compared, (+3/+2) differs most: r²SCAN, HSE06 and DD-RSH-CAM put it 76%, 78% and 79% of the way up their gaps, and differ by 3% of the gap. These results aren't independent: they share the structures that were supplied, the hybrids otherwise start from r²SCAN's structures and spins, or from each other's, and try no other charge, and r²SCAN takes HSE06's band edges.", "formation_energy_from_the_elements_in_mid_gap": {"about": "The guest comes from its element at 0 K, and any atom that it replaces returns to its own, so no compound limits their chemical potentials. The Fermi level is in the middle of HSE06's gap, and each method has its own lowest charge there. The elements have r²SCAN's structures and magnetic orders in each method, but for weak moments and moves worth under 0.05 eV, and any change that r²SCAN found in a larger supercell is added in each. Unless it's noted otherwise, the r²SCAN and rev-vdW-DF2 values are VASP's, shifted by our DFT code's difference from it on single points in r²SCAN. The HSE06 value comes from the same code and supercells as its levels, with no dispersion forces. The rev-vdW-DF2 value comes from single points in VASP on r²SCAN's structures and spins, at each charge within 0.5 eV of the lowest in r²SCAN. HSE06's and rev-vdW-DF2's formation energies haven't been checked against measurements. HSE06's value rests on elemental Mo, and a hybrid is poorly suited to a metal with partly filled d bands.", "r²SCAN": {"program": "VASP, shifted towards our DFT code", "charge": 6, "energy_eV": -1.47}, "HSE06": {"program": "our DFT code", "charge": 6, "energy_eV": -1.41, "by_charge_with_fermi_level_at_valence_band_top_eV": {"+6": -17.69, "+4": -12.07, "+3": -9.02, "+2": -4.81, "0": 4.07}}, "rev-vdW-DF2": {"program": "VASP, shifted towards our DFT code", "charge": 6, "energy_eV": -1.22}, "agreement": {"on_the_sign": "they agree", "spread_eV": 0.25, "spread_as_percent_of_the_mean_size": 18}}, "explaining_quantities": {"about": "These are for the first supercell, and the charges that came out stable, except those whose energy is only an estimate. Each functional relaxes from the last one's structure, and stops once it's predicted to gain under 8 meV more (16 in r²SCAN, after its first step), so distances may be a few hundredths of an Å off its own minimum, or still the last one's. One k-point can split bonds that should be equal, by as much as 6% for a soft centre in a narrow gap, and so a splitting of that size doesn't show a real distortion. A guest's move off its site may be false too. Orbitals are Kohn–Sham ones at the supercell's one k-point, which misses the band edges, and count from that functional's own valence-band top with no correction for the cell's charge, so they aren't transition levels. The nearest atoms needn't all be bonded.", "host_band_edges_on_r²SCAN's_structure_with_the_mean_potentials_aligned": {"r²SCAN": {"valence_band_top_eV": 0.0, "conduction_band_bottom_eV": 4.33}, "HSE06": {"valence_band_top_eV": -0.72, "conduction_band_bottom_eV": 4.71}}, "host_static_permittivity_in_r²SCAN_principal_values": [34.2, 39.5, 39.5], "r²SCAN": {"moments_and_shares": "within VASP's atomic spheres", "by_charge": {"+6": {"nearest_atoms_Å": {"O": [1.79, 1.86, 1.87, 1.93, 1.94]}, "largest_move_of_a_host_atom_Å": 3.4, "the_cell's_moment_μB": 0, "highest_filled_orbital": {"eV": -0.13, "percent_on_the_guest": 0}, "lowest_empty_orbital": {"eV": 3.15, "percent_on_the_guest": 66}}, "+4": {"nearest_atoms_Å": {"O": [1.95, 1.99, 2.05, 2.08, 2.1, 2.13]}, "largest_move_of_a_host_atom_Å": 3.11, "the_cell's_moment_μB": 2, "moment_on_the_guest_μB": 1.65, "highest_filled_orbital": {"eV": 2.18, "percent_on_the_guest": 73}, "lowest_empty_orbital": {"eV": 3.04, "percent_on_the_guest": 73}}, "+3": {"nearest_atoms_Å": {"O": [2.09, 2.09, 2.1, 2.12, 2.13, 2.14]}, "largest_move_of_a_host_atom_Å": 3.12, "the_cell's_moment_μB": 3, "moment_on_the_guest_μB": 2.39, "highest_filled_orbital": {"eV": 2.45, "percent_on_the_guest": 76}, "lowest_empty_orbital": {"eV": 4.23, "percent_on_the_guest": 27}}, "+2": {"nearest_atoms_Å": {"O": [2.13, 2.13, 2.14, 2.14, 2.14, 2.15], "Ta": [2.64]}, "largest_move_of_a_host_atom_Å": 3.14, "the_cell's_moment_μB": 2, "moment_on_the_guest_μB": 1.74, "highest_filled_orbital": {"eV": 2.97, "percent_on_the_guest": 48}, "lowest_empty_orbital": {"eV": 4.31, "percent_on_the_guest": 11}}, "0": {"nearest_atoms_Å": {"O": [2.17, 2.17, 2.17, 2.18, 2.2, 2.22], "Ta": [2.64]}, "largest_move_of_a_host_atom_Å": 3.17, "the_cell's_moment_μB": 0, "highest_filled_orbital": {"eV": 2.95, "percent_on_the_guest": 58}, "lowest_empty_orbital": {"eV": 4.31, "percent_on_the_guest": 0}}}}, "HSE06": {"moments_and_shares": "Hirshfeld's and Voronoi's, in our DFT code", "by_charge": {"+6": {"nearest_atoms_Å": {"O": [1.77, 1.85, 1.85, 1.92, 1.94]}, "largest_move_of_a_host_atom_Å": 3.4, "the_cell's_moment_μB": 0, "highest_filled_orbital": {"eV": -0.14, "percent_on_the_guest": 0}, "lowest_empty_orbital": {"eV": 4.29, "percent_on_the_guest": 53}}, "+4": {"nearest_atoms_Å": {"O": [1.94, 1.98, 2.03, 2.08, 2.08, 2.1]}, "largest_move_of_a_host_atom_Å": 3.11, "the_cell's_moment_μB": 2, "moment_on_the_guest_μB": 1.56, "highest_filled_orbital": {"eV": 2.13, "percent_on_the_guest": 61}, "lowest_empty_orbital": {"eV": 4.39, "percent_on_the_guest": 59}}, "+3": {"nearest_atoms_Å": {"O": [2.09, 2.09, 2.09, 2.1, 2.1, 2.11]}, "largest_move_of_a_host_atom_Å": 3.12, "the_cell's_moment_μB": 3, "moment_on_the_guest_μB": 2.3, "highest_filled_orbital": {"eV": 2.54, "percent_on_the_guest": 62}, "lowest_empty_orbital": {"eV": 5.42, "percent_on_the_guest": 16}}, "+2": {"nearest_atoms_Å": {"O": [2.12, 2.13, 2.13, 2.14, 2.15, 2.16], "Ta": [2.61]}, "largest_move_of_a_host_atom_Å": 3.14, "the_cell's_moment_μB": 2, "moment_on_the_guest_μB": 1.67, "highest_filled_orbital": {"eV": 3.31, "percent_on_the_guest": 41}, "lowest_empty_orbital": {"eV": 5.45, "percent_on_the_guest": 2}}, "0": {"nearest_atoms_Å": {"O": [2.15, 2.16, 2.19, 2.19, 2.2, 2.22], "Ta": [2.61]}, "largest_move_of_a_host_atom_Å": 3.17, "the_cell's_moment_μB": 0, "highest_filled_orbital": {"eV": 3.36, "percent_on_the_guest": 48}, "lowest_empty_orbital": {"eV": 5.44, "percent_on_the_guest": 0}}}}, "DD-RSH-CAM": {"moments_and_shares": "Hirshfeld's and Voronoi's, in our DFT code", "by_charge": {"+6": {"nearest_atoms_Å": {"O": [1.75, 1.83, 1.83, 1.91, 1.93]}, "largest_move_of_a_host_atom_Å": 3.4, "the_cell's_moment_μB": 0, "highest_filled_orbital": {"eV": -0.11, "percent_on_the_guest": 0}, "lowest_empty_orbital": {"eV": 5.51, "percent_on_the_guest": 52}}, "+4": {"nearest_atoms_Å": {"O": [1.94, 1.98, 2.02, 2.07, 2.08, 2.08]}, "largest_move_of_a_host_atom_Å": 3.12, "the_cell's_moment_μB": 2, "moment_on_the_guest_μB": 1.6, "highest_filled_orbital": {"eV": 1.92, "percent_on_the_guest": 60}, "lowest_empty_orbital": {"eV": 5.52, "percent_on_the_guest": 59}}, "+3": {"nearest_atoms_Å": {"O": [2.08, 2.09, 2.1, 2.1, 2.1, 2.11]}, "largest_move_of_a_host_atom_Å": 3.12, "the_cell's_moment_μB": 3, "moment_on_the_guest_μB": 2.37, "highest_filled_orbital": {"eV": 2.54, "percent_on_the_guest": 63}, "lowest_empty_orbital": {"eV": 6.61, "percent_on_the_guest": 5}}, "+2": {"nearest_atoms_Å": {"O": [2.11, 2.12, 2.12, 2.15, 2.15, 2.16], "Ta": [2.62]}, "largest_move_of_a_host_atom_Å": 3.14, "the_cell's_moment_μB": 2, "moment_on_the_guest_μB": 1.78, "highest_filled_orbital": {"eV": 3.8, "percent_on_the_guest": 39}, "lowest_empty_orbital": {"eV": 6.58, "percent_on_the_guest": 1}}, "0": {"nearest_atoms_Å": {"O": [2.15, 2.15, 2.2, 2.2, 2.2, 2.24], "Ta": [2.61]}, "largest_move_of_a_host_atom_Å": 3.18, "the_cell's_moment_μB": 0, "highest_filled_orbital": {"eV": 3.74, "percent_on_the_guest": 51}, "lowest_empty_orbital": {"eV": 6.56, "percent_on_the_guest": 0}}}}}, "structure": {"host": {"relaxed_in": "r²SCAN", "relaxed_by": "our DFT code", "cell": {"a": 5.137, "c": 13.801}, "sites": [["Li", "6a", 0, 0, 0], ["Ta", "6a", 0, 0, 0.2171], ["O", "18b", 0.0471, 0.3436, 0.286]], "starting_structure": "a measured one from the Crystallography Open Database"}, "defect_in_r²SCAN": {"supercell_vectors_Å": [[5.137, -8.898, 0.0], [-5.137, -8.898, 0.0], [-5.137, -2.966, -9.201]], "the_16_nearest_atoms_from_the_guest_by_charge_Å": {"+6": [["O", 1.43, 0.1, -1.07], ["O", 0.71, -1.23, 1.2], ["O", 0.36, 1.41, 1.18], ["O", -1.1, 1.19, -1.05], ["O", -0.83, -1.44, -1.0], ["O", -1.86, -0.12, 1.28], ["Li", -0.17, -0.04, 2.57], ["Li", 2.4, -1.56, -0.36], ["Li", -0.21, 2.92, -0.47], ["Li", -0.26, 0.02, -2.97], ["Li", -2.76, -1.47, -0.46], ["Li", 2.37, 1.41, 1.85], ["Li", -0.13, -2.98, 1.86], ["O", 3.29, -0.24, 1.27], ["O", 1.73, 2.97, -1.04], ["Ta", 2.47, 1.57, -2.12]], "+4": [["O", -0.85, 1.58, -0.76], ["O", -0.88, -1.63, -0.75], ["O", 0.93, 1.16, 1.42], ["O", 1.92, 0.03, -0.8], ["O", 0.66, -1.41, 1.42], ["O", -1.55, 0.07, 1.46], ["Ta", 0.04, -0.05, 2.99], ["Li", -2.58, -1.51, 0.58], ["Ta", -2.64, 1.54, 0.53], ["Ta", 0.04, -3.13, 0.53], ["Ta", 2.75, 1.49, 0.54], ["O", -3.08, 0.0, -0.79], ["O", 1.73, 2.73, -0.77], ["O", 1.59, -2.82, -0.77], ["O", -1.6, -0.21, -3.12], ["O", 1.07, -1.33, -3.08]], "+3": [["O", -0.96, 1.66, -0.84], ["O", 1.92, 0.06, -0.84], ["O", -0.98, -1.66, -0.83], ["O", 0.66, -1.42, 1.43], ["O", 0.92, 1.28, 1.43], ["O", -1.6, 0.09, 1.42], ["Ta", 0.0, 0.0, 2.92], ["Li", -2.64, -1.48, 0.52], ["Ta", -0.01, -3.06, 0.47], ["Ta", -2.65, 1.56, 0.46], ["Ta", 2.68, 1.54, 0.51], ["O", -3.15, 0.03, -0.84], ["O", 1.54, -2.78, -0.84], ["O", 1.68, 2.76, -0.83], ["Ta", 2.6, -1.5, -1.82], ["Ta", 0.07, 3.02, -1.83]], "+2": [["O", 1.88, 0.05, -0.99], ["O", -0.93, 1.63, -1.01], ["O", 0.74, -1.51, 1.32], ["O", -0.97, -1.62, -1.0], ["O", 0.96, 1.4, 1.31], ["O", -1.72, 0.05, 1.29], ["Ta", 0.0, 0.01, 2.64], ["Ta", 0.01, -3.02, 0.28], ["Li", -2.65, -1.49, 0.33], ["Ta", -2.63, 1.54, 0.27], ["Ta", 2.66, 1.54, 0.31], ["O", -3.15, 0.02, -1.03], ["O", 1.54, -2.77, -1.04], ["O", 1.69, 2.77, -1.03], ["Li", 2.64, -1.48, 1.92], ["Li", 0.02, 3.05, 1.91]], "0": [["O", 0.9, -1.42, 1.36], ["O", -0.84, 1.63, -1.17], ["O", -0.99, -1.57, -1.13], ["O", -1.71, -0.12, 1.33], ["O", 1.88, 0.04, -1.13], ["O", 0.93, 1.47, 1.37], ["Ta", 0.02, 0.03, 2.63], ["Ta", -2.36, 1.4, 0.18], ["Ta", 0.04, -2.76, 0.19], ["Ta", 2.51, 1.44, 0.23], ["Li", -2.64, -1.51, 0.25], ["O", -3.14, 0.01, -1.11], ["O", 1.58, -2.77, -1.14], ["O", 1.72, 2.79, -1.12], ["Li", 0.02, 3.1, 1.89], ["O", -1.63, -3.02, 1.19]]}}}, "notes": {"on all the methods": ["Charges from +6 to 0 were calculated, in a supercell of 80 atoms whose images lie 10.3 Å apart. There, at one mean-value k-point, away from Γ, VASP relaxed 132 defect structures with PBEsol, and then, with r²SCAN, the best at each charge that the defect held. A relaxation stops, often at its first step in the second functional, once it is predicted to gain under 4 meV more in the first or 8 meV in the second (16 after its first step), and that gain is counted. One that runs out of steps may have up to 50 meV left. The size correction (after Kumagai and Oba) uses a static permittivity of 34 to 39 by axis. Of the structures in PBEsol, 84 began from random places, at charges of +6, +5, +4, +3, +2, +1 and 0, and nine of these came to no usable end. Where PBEsol left other forms near the best there, the lowest few were relaxed in r²SCAN too. Last, seven in PBEsol began from the best structure of a nearby charge, which led to a lower state at a charge of +1 and 0. That stage, with its finds carried to nearby charges, lowered the first supercell's own state by 0.98 eV at +6, 0.86 eV at +5, 0.92 eV at +4, 0.92 eV at +3, 0.23 eV at +2, 0.21 eV at +1 and 0.23 eV at 0. After all that, one more structure was supplied, since other runs of ours suggested a lower state or a further stable charge. At +6 there was one that we had reached by relaxations, at this charge or others, from a structure that our searches by DFT had found for another guest in this crystal. That one was relaxed in r²SCAN in the first supercell and, if it was sound there, in the larger one, which decides. That lowered r²SCAN's own state by 0.76 eV at +6. Each form that we had reached so was also tried in PBEsol at any nearby charge where it seemed promising, and only the best were supplied.", "But for what was supplied, only its likeliest places and some random ones were calculated, so a lower one may have been missed.", "A guest that takes a host atom's site, and leaves that atom between the others, can count as this defect too, but the search often misses such forms. The values aren't compared with those of the two as separate defects, which may cost less.", "At a charge of +6 it has in effect taken one Ta's site in the first supercell, so the atom without a site is the host's.", "At a charge of +4, +3, +2 and 0 it has in effect taken one Li's site in the first supercell, so the atom without a site is the host's.", "Only the nearest neighbours are listed, so longer bonds may be left out.", "Every value leaves out spin–orbit coupling, which in r²SCAN narrows the host's gap by 0.12 eV (3%).", "The host was relaxed with its symmetry kept. On a coarser k-mesh that both codes took, VASP's gap with the supercell's PAW files differs from our DFT code's in HSE06 by −0.098 eV (−1.8%), and in DD-RSH-CAM by −0.198 eV (−3.0%). The conduction-band bottom is set by our DFT code's gap, so depths below it from VASP's cells would change by as much against VASP's own.", "DD-RSH-CAM's share of exact exchange comes from the electronic permittivity in r²SCAN, and wasn't made self-consistent. Fitted to the screening in the random-phase approximation on r²SCAN's bands, its inverse range is 1.42 Å⁻¹.", "The search can still miss a lower structure. In 91 settled defects of a random sample, twelve further random starting structures at each charge that they held lowered the least energy at some Fermi level by over 0.1 eV in 11, in r²SCAN's first supercell. The median of those falls was 0.4 eV (17% of the gap), and the largest 1.9 eV. Counting unstable charges too, 27 of 424 states fell by over 0.1 eV. This record's values include no such further random structures.", "At a charge of +2, +1 and 0, the search's last stage replaced its earlier state, for a gain of under 0.5 eV. That earlier state could still be the lower in a larger supercell or a hybrid.", "To scale any error here, 0.1 eV is 1.8% of this crystal's gap in HSE06. The tests and other runs of ours that the methods' notes cite mostly used earlier builds of the programs."], "on r²SCAN": ["Aligned by the mean electrostatic potential, HSE06's valence-band top lies 0.72 eV below r²SCAN's, and its conduction-band bottom 0.38 eV above r²SCAN's, whose gap is 4.33 eV with the supercell's settings. Unless it is said below, a deep level stays put while those edges move, so its depth changes by that edge's shift.", "With r²SCAN, VASP also relaxed the states that are stable or nearly so in a larger supercell, of 190 atoms whose images lie 13.7 Å apart, and corrected them likewise. That changed their energies by −0.06 eV at +6, +0.10 eV at +5, +0.10 eV at +4, +0.06 eV at +3, +0.04 eV at +2, −0.01 eV at +1 and −0.03 eV at 0. The results include those changes, while the structures and the relaxation that follows a capture are the first cell's. Any other charge takes the change of the nearest one that was repeated. Counting from the valence-band top, the first cell alone gave (+6/+4) at 2.86 eV; (+4/+3) at 3.14 eV; (+3/+2) at 4.13 eV; (+2/0) at 4.34 eV.", "The level (+6/+4) takes more than one electron at once (negative U), and there the charge +5 lies 0.21 eV higher. The level (+2/0) takes more than one electron at once, but there the charge +1 lies 0.07 eV higher, so near that a negative U isn't shown.", "At a charge of +4, with two unpaired electrons and 89% of the atoms' spin on one Mo, it has 6 O at 1.95 to 2.13 Å, and one Li atom has moved 3.1 Å away from it. At a charge of +3, with three unpaired electrons and 87% of the atoms' spin on one Mo, it has 6 O at 2.09 to 2.14 Å, and one Li atom has moved 3.1 Å away from it. At a charge of +2, with two unpaired electrons and 84% of the atoms' spin on one Mo, it has 6 O at 2.14 Å, and one Li atom has moved 3.1 Å away from it. At a charge of +6, it has 5 O at 1.79 to 1.94 Å, and one Ta atom has moved 3.4 Å away from it. At a charge of 0, it has 6 O at 2.17 to 2.22 Å and 1 Ta at 2.64 Å, and one Li atom has moved 3.2 Å away from it.", "At a charge of +4 the defect can capture a hole from the valence-band top, which frees 2.73 eV. The atoms then move, by 2.0 amu^½ Å in mass-weighted distance, and give 1.02 eV to phonons, so the emission peaks at 1.72 eV. Of that relaxation, 0.38 eV is the correction for the cell's size, mostly for the ions' polarisation beyond it. The motion and its forces are only those within the cell. By the forces that set off that motion, the phonons' mean energy is 71 meV, and so the Huang–Rhys factor is 14. That makes the band 0.63 eV wide at half its height in the cold, and 0.67 eV at 300 K. The two states' parabolas cross 0.72 eV up, which is the classical barrier to capture without light. Any error in HSE06's gap passes into these energies. This capture is at the level (+5/+4), 2.73 eV above the valence-band top and 2.70 eV below the conduction-band bottom. That isn't among the levels above, since the state at a charge of +5 misses being stable by 0.21 eV where it comes nearest. In that state, with one unpaired electron and 81% of the atoms' spin on one Mo, it has 6 O at 1.82 to 2.13 Å, and one Li atom has moved 3.1 Å away from it. Stiff modes rule the phonons' mean energy, so the Huang–Rhys factor is a lower bound. This isn't the light of a transition within Mo's own d or f shells, which wasn't calculated. The hole is taken from its band's edge, though by this method it first traps itself in this crystal, by 0.79 eV, which would lower the zero-phonon line by as much. In our tests of an earlier version of this method in GaN, emission peaks were 0.15 to 0.9 eV too low, or 4 to 26% of its gap.", "Where Mo has a partly filled d or f shell, its levels are less sure, since r²SCAN misplaces such a shell. No run was made at a negative charge, since the search stops where PBEsol shows no level of the defect's own for more electrons, so such a state isn't ruled out. At a charge of +6 the correction for the cell's size is 3.4 eV. It takes the charge as a point, and hasn't been tested here at so high a charge, so what rests on that state is less sure than usual.", "With the Fermi level less than 2.97 eV above the valence-band top its energy is below zero, so it would form until it had pushed the Fermi level back.", "The size correction reaches 3.4 eV in the first supercell, so the energy at a charge of +6, +5 and +4 is less sure. In such a compound of Ta, HSE06's gap may be too wide as well as too narrow, and the levels' depths err with it. The edges' error also passes into the formation energies of charged states, and of those with a shallow or localised carrier.", "The chemical potentials rest on energies at 0 K in r²SCAN, by our DFT code, of the elements, the host and any competing phases, each relaxed within its symmetry and searched for lower magnetic states in small cells. Those phases were picked from lists of known and predicted crystals by earlier calculations and learned potentials' estimates, so one may have been missed. Unmeasured cells that seem to be only the host with a little of the guest weren't counted."], "on HSE06": ["Our DFT code then relaxed the perfect cell and eight of the defect's structures in HSE06, on the same lattice. The perfect cell's atoms moved by up to 0.02 Å, which gained 0.08 eV, and the defect's structures were given the same moves beforehand. The valence-band top and the gap of 5.43 eV are HSE06's by our DFT code for the crystal's own cell, whose atoms were relaxed likewise, but on a k-mesh and with its symmetry kept. That narrowed the gap by 0.01 eV.", "At each structure's end our DFT code searched for a lower electronic state, with the net spin free. The atoms were held in that search, so it can miss a state that is lower only once they have moved. For the states that count it found none more than 0.03 eV lower.", "Last, this hybrid relaxed the defect straight from each supplied structure. At +6 that gave the state that counts, whose gain on relaxing is from there.", "With r²SCAN, VASP also relaxed the states that are stable or nearly so in a larger supercell, of 190 atoms whose images lie 13.7 Å apart, and corrected them likewise. That changed their energies by −0.06 eV at +6, +0.10 eV at +5, +0.10 eV at +4, +0.06 eV at +3, +0.04 eV at +2, −0.01 eV at +1 and −0.03 eV at 0. HSE06 wasn't run in that cell, and its energies at those charges are given the same changes. Any other charge takes the change of the nearest one that was repeated.", "As the Fermi level rises through the gap, the defect's charge goes from +6 to +4, then +3, then +2, then 0. (+6/+4) lies 2.81 eV above the valence-band top and 2.62 eV below the conduction-band bottom. It takes more than one electron at once (negative U), and there the charge +5 lies 0.16 eV higher. (+4/+3) lies 3.05 eV above the valence-band top and 2.38 eV below the conduction-band bottom. (+3/+2) lies 4.21 eV above the valence-band top and 1.22 eV below the conduction-band bottom. (+2/0) lies 4.44 eV above the valence-band top and 0.99 eV below the conduction-band bottom. It takes more than one electron at once, but there the charge +1 lies 0.06 eV higher, so near that a negative U isn't shown. No negative state was found to be stable in the gap.", "Counting from the valence-band top, the study from r²SCAN's energies, in HSE06's gap of 5.44 eV on r²SCAN's structure, has (+6/+4) at 2.95 eV; (+4/+3) at 3.10 eV; (+3/+2) at 4.11 eV; (+2/0) at 4.30 eV.", "At a charge of +4, with two unpaired electrons and 78% of the atoms' spin on one Mo, it has 6 O at 1.94 to 2.10 Å, and one Li atom has moved 3.1 Å away from it. At a charge of +3, with three unpaired electrons and 77% of the atoms' spin on one Mo, it has 6 O at 2.10 Å, and one Li atom has moved 3.1 Å away from it. At a charge of +6, it has 5 O at 1.77 to 1.94 Å, and one Ta atom has moved 3.4 Å away from it. At a charge of +2, with two unpaired electrons and 76% of the atoms' spin on one Mo, it has 6 O at 2.12 to 2.16 Å, and one Li atom has moved 3.1 Å away from it. At a charge of 0, it has 6 O at 2.15 to 2.22 Å and 1 Ta at 2.61 Å, and one Li atom has moved 3.2 Å away from it.", "The defect's own relaxation in HSE06 gained 0.06 eV at +6, 0.06 eV at +5, 0.05 eV at +4, 0.03 eV at +3, 0.03 eV at +2, 0.03 eV at +1 and 0.03 eV at 0.", "The following capture's numbers are only for information, and aren't settled, since one of its two states isn't counted as stable. At a charge of +5 the defect can capture an electron from the conduction-band bottom, which frees 2.78 eV. The atoms then move, by 2.2 amu^½ Å in mass-weighted distance, and give 1.14 eV to phonons, so the emission peaks at 1.63 eV. Of that relaxation, 0.36 eV is the correction for the cell's size, mostly for the ions' polarisation beyond it. The motion and its forces are only those within the cell. By the forces that set off that motion, the phonons' mean energy is 80 meV, and so the Huang–Rhys factor is 14. That makes the band 0.71 eV wide at half its height in the cold, and 0.74 eV at 300 K. The two states' parabolas cross 0.58 eV up, which is the classical barrier to capture without light. Any error in HSE06's gap passes into these energies. This capture is at the level (+5/+4), 2.65 eV above the valence-band top and 2.78 eV below the conduction-band bottom. That isn't among the levels above, since the state at a charge of +5 misses being stable by 0.16 eV where it comes nearest. In that state, with one unpaired electron and 74% of the atoms' spin on one Mo, it has 6 O at 1.81 to 2.11 Å, and one Li atom has moved 3.1 Å away from it.", "Where Mo has a partly filled d or f shell, its levels are less sure, since its starting structures and spins come mostly from semilocal functionals, and a hybrid too can misplace such a shell. No run was made at a negative charge, since the search stops where PBEsol shows no level of the defect's own for more electrons, so such a state isn't ruled out. At a charge of +6 the correction for the cell's size is 1.7 eV. It takes the charge as a point, and hasn't been tested here at so high a charge, so what rests on that state is less sure than usual.", "In such a compound of Ta, HSE06's gap may be too wide as well as too narrow, and the levels' depths err with it."], "on DD-RSH-CAM": ["Our DFT code then relaxed the perfect cell and eight of the defect's structures in DD-RSH-CAM, on the same lattice. The perfect cell's atoms moved by up to 0.04 Å, which gained 0.30 eV, and the defect's structures were given the same moves beforehand. The valence-band top and the gap of 6.54 eV are DD-RSH-CAM's by our DFT code for the crystal's own cell, whose atoms were relaxed likewise, but on a k-mesh and with its symmetry kept. That narrowed the gap by 0.01 eV. DD-RSH-CAM's share of exact exchange falls from 100% at short range to 22% at long range, which is the inverse of the crystal's electronic permittivity, and is half way between at 0.3 Å. Where a band edge is made of d levels whose shell isn't full, DD-RSH-CAM's gap can be far too wide: by 1 to 3 eV in the monoxides from MnO to NiO (Liu et al., 2020, J. Phys.: Condens. Matter 32, 015502). In our tests it is 0.7 eV too wide in TiO₂, whose shell is empty, and in LiCoO₂, whose cobalt has no moment, it is 6.5 eV where HSE06 gives 4.2.", "At each structure's end our DFT code searched for a lower electronic state, with the net spin free. The atoms were held in that search, so it can miss a state that is lower only once they have moved. For the states that count it found none more than 0.03 eV lower.", "Last, this hybrid relaxed the defect straight from each supplied structure. At +6 that gave the state that counts, whose gain on relaxing is from there.", "With r²SCAN, VASP also relaxed the states that are stable or nearly so in a larger supercell, of 190 atoms whose images lie 13.7 Å apart, and corrected them likewise. That changed their energies by −0.06 eV at +6, +0.10 eV at +5, +0.10 eV at +4, +0.06 eV at +3, +0.04 eV at +2, −0.01 eV at +1 and −0.03 eV at 0. DD-RSH-CAM wasn't run in that cell, and its energies at those charges are given the same changes. Any other charge takes the change of the nearest one that was repeated.", "As the Fermi level rises through the gap, the defect's charge goes from +6 to +4, then +3, then +2, then 0. (+6/+4) lies 3.37 eV above the valence-band top and 3.17 eV below the conduction-band bottom. It takes more than one electron at once (negative U), and there the charge +5 lies 0.16 eV higher. (+4/+3) lies 3.61 eV above the valence-band top and 2.93 eV below the conduction-band bottom. (+3/+2) lies 5.16 eV above the valence-band top and 1.38 eV below the conduction-band bottom. (+2/0) lies 5.39 eV above the valence-band top and 1.15 eV below the conduction-band bottom. It takes more than one electron at once, but there the charge +1 lies 0.09 eV higher, so near that a negative U isn't shown. No negative state was found to be stable in the gap.", "Counting from the valence-band top, the study from r²SCAN's energies, in HSE06's gap of 5.4 eV, has (+6/+4) at 2.95 eV; (+4/+3) at 3.10 eV; (+3/+2) at 4.11 eV; (+2/0) at 4.30 eV. That puts (+6/+4) 2.49 eV, (+4/+3) 2.34 eV, (+3/+2) 1.33 eV and (+2/0) 1.13 eV below HSE06's conduction-band bottom.", "At a charge of +4, with two unpaired electrons and 80% of the atoms' spin on one Mo, it has 6 O at 1.94 to 2.08 Å, and one Li atom has moved 3.1 Å away from it. At a charge of +3, with three unpaired electrons and 79% of the atoms' spin on one Mo, it has 6 O at 2.10 Å, and one Li atom has moved 3.1 Å away from it. At a charge of +6, it has 5 O at 1.75 to 1.93 Å, and one Ta atom has moved 3.4 Å away from it. At a charge of +2, with two unpaired electrons and 77% of the atoms' spin on one Mo, it has 6 O at 2.11 to 2.16 Å, and one Li atom has moved 3.1 Å away from it. At a charge of 0, it has 6 O at 2.15 to 2.24 Å and 1 Ta at 2.61 Å, and one Li atom has moved 3.2 Å away from it.", "The defect's own relaxation in DD-RSH-CAM gained 0.18 eV at +6, 0.19 eV at +5, 0.12 eV at +4, 0.06 eV at +3, 0.07 eV at +2, 0.05 eV at +1 and 0.06 eV at 0.", "The following capture's numbers are only for information, and aren't settled, since one of its two states isn't counted as stable. At a charge of +5 the defect can capture an electron from the conduction-band bottom, which frees 3.33 eV. The atoms then move, by 2.3 amu^½ Å in mass-weighted distance, and give 1.22 eV to phonons, so the emission peaks at 2.11 eV. Of that relaxation, 0.34 eV is the correction for the cell's size, mostly for the ions' polarisation beyond it. The motion and its forces are only those within the cell. By the forces that set off that motion, the phonons' mean energy is 84 meV, and so the Huang–Rhys factor is 14. That makes the band 0.75 eV wide at half its height in the cold, and 0.78 eV at 300 K. The two states' parabolas cross 0.92 eV up, which is the classical barrier to capture without light. Any error in DD-RSH-CAM's gap passes into these energies. This capture is at the level (+5/+4), 3.21 eV above the valence-band top and 3.33 eV below the conduction-band bottom. That isn't among the levels above, since the state at a charge of +5 misses being stable by 0.16 eV where it comes nearest. In that state, with one unpaired electron and 75% of the atoms' spin on one Mo, it has 6 O at 1.79 to 2.10 Å, and one Li atom has moved 3.1 Å away from it.", "Where Mo has a partly filled d or f shell, its levels are less sure, since its starting structures and spins come mostly from semilocal functionals, and a hybrid too can misplace such a shell. No run was made at a negative charge, since the search stops where PBEsol shows no level of the defect's own for more electrons, so such a state isn't ruled out. At a charge of +6 the correction for the cell's size is 1.7 eV. It takes the charge as a point, and hasn't been tested here at so high a charge, so what rests on that state is less sure than usual."]}, "run_times": ["HSE06 single point, with a search for lower states, in our DFT code, 2 runs (80 to 81 atoms): 482 to 1,314 s each on 8 vCPUs (AMD EPYC).", "HSE06 relaxation, with a search for lower states, in our DFT code, 8 runs (80 to 81 atoms): 239 to 3,804 s each on 8 vCPUs (AMD EPYC, Intel Xeon).", "HSE06 band edges of the host in our DFT code (10 atoms): 16 s on 16 vCPUs (AMD EPYC).", "HSE06 relaxation of the host's own cell in our DFT code (10 atoms): 72 s on 8 vCPUs (Intel Xeon).", "HSE06 band edges of the host in our DFT code (10 atoms): 183 s on 8 vCPUs (Intel Xeon).", "DD-RSH-CAM single point, with a search for lower states, in our DFT code, 2 runs (80 to 81 atoms): 613 to 1,447 s each on 8 vCPUs (AMD EPYC).", "DD-RSH-CAM relaxation, with a search for lower states, in our DFT code, 8 runs (80 to 81 atoms): 610 to 7,008 s each on 8 vCPUs (AMD EPYC, Intel Xeon).", "DD-RSH-CAM band edges of the host in our DFT code (10 atoms): 32 s on 16 vCPUs (AMD EPYC).", "DD-RSH-CAM relaxation of the host's own cell in our DFT code (10 atoms): 115 s on 8 vCPUs (AMD EPYC).", "DD-RSH-CAM band edges of the host in our DFT code (10 atoms): 120 s on 8 vCPUs (AMD EPYC).", "HSE06 relaxation, with a search for lower states, in our DFT code (81 atoms): 20 s on one H100.", "DD-RSH-CAM relaxation, with a search for lower states, in our DFT code (81 atoms): 34 s on one H100.", "HSE06 single point of a reference in our DFT code (1 atoms): 21 s on 8 vCPUs (AMD EPYC).", "r²SCAN single point, with a search for lower states, in our DFT code, 6 runs (80 to 81 atoms): 76 to 237 s each on 8 vCPUs (AMD EPYC, AMD EPYC 9755, Intel Xeon).", "r²SCAN single point of a reference in our DFT code (1 atoms): 4 s on 8 vCPUs (AMD EPYC)."]}